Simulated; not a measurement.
{"formula": "CaLaFeVO6", "space_group": "P1", "property": "electric field gradients and quadrupole couplings", "method": {"name": "r²SCAN+U (U = 2.5 eV on Fe and 1 eV on V)", "program": "dft", "known_error": "In our tests on 74 crystals, none a known magnet or with a U, 83 quadrupole couplings lay typically 10% from the measured ones, but small ones can be far off, and in four salts with nearly degenerate d orbitals Fe's Mössbauer splittings were mostly 1.6 to 3 times too large."}, "notes": ["The gradients are for atoms at rest. Vzz is the tensor's principal value of largest size. A coupling is the size of eQVzz/h, for the isotope's tabulated quadrupole moment Q (Stone, IAEA, INDC(NDS)-0833, 2021). A site's number counts its element's sites in the structure's order.", "The gradients are those of the magnetic state, whose order, uneven filling of the orbitals or slight distortion can give a site a gradient or an asymmetry that the structure's symmetry forbids. Where it makes a site's atoms differ, the largest is given. An NQR line leaves out the hyperfine field of that order, which would split it.", "The remaining notes are on the crystal's structure and ground state.", "In our tests on oxides, the gap in r²SCAN with a U missed measured ones by 0.5 eV on average, and was about as often too wide as too narrow.", "r²SCAN+U can choose the wrong magnetic order, or give one to a crystal that really has none."], "caution": "Some of these results are doubtful; see the notes after them.", "values": {"sites": {"Ca1": {"Vzz_1e21_V_per_m2": -1.64, "asymmetry": 0.21, "isotope": "43Ca", "quadrupole_coupling_size_MHz": 1.62, "highest_NQR_line_MHz": 0.345}, "Ca2": {"Vzz_1e21_V_per_m2": -1.65, "asymmetry": 0.18, "isotope": "43Ca", "quadrupole_coupling_size_MHz": 1.63, "highest_NQR_line_MHz": 0.347}, "Ca3": {"Vzz_1e21_V_per_m2": -1.66, "asymmetry": 0.11, "isotope": "43Ca", "quadrupole_coupling_size_MHz": 1.64, "highest_NQR_line_MHz": 0.35}, "La1": {"Vzz_1e21_V_per_m2": -9.08, "asymmetry": 0.32, "isotope": "139La", "quadrupole_coupling_size_MHz": 45.2, "highest_NQR_line_MHz": 9.59}, "La2": {"Vzz_1e21_V_per_m2": -9.29, "asymmetry": 0.43, "isotope": "139La", "quadrupole_coupling_size_MHz": 46.3, "highest_NQR_line_MHz": 9.72}, "La3": {"Vzz_1e21_V_per_m2": -9.22, "asymmetry": 0.45, "isotope": "139La", "quadrupole_coupling_size_MHz": 45.9, "highest_NQR_line_MHz": 9.63}, "Fe1": {"Vzz_1e21_V_per_m2": 3.28, "asymmetry": 0.34}, "Fe2": {"Vzz_1e21_V_per_m2": 3.55, "asymmetry": 0.39}, "Fe3": {"Vzz_1e21_V_per_m2": 3.98, "asymmetry": 0.64}, "V1": {"Vzz_1e21_V_per_m2": 4.87, "asymmetry": 0.26, "Vzz_axis": "towards a neighbouring O", "isotope": "51V", "quadrupole_coupling_size_MHz": 6.12, "highest_NQR_line_MHz": 1.3}, "V2": {"Vzz_1e21_V_per_m2": 4.64, "asymmetry": 0.37, "Vzz_axis": "towards a neighbouring O", "isotope": "51V", "quadrupole_coupling_size_MHz": 5.84, "highest_NQR_line_MHz": 1.23}, "V3": {"Vzz_1e21_V_per_m2": 5.18, "asymmetry": 0.19, "Vzz_axis": "towards a neighbouring O", "isotope": "51V", "quadrupole_coupling_size_MHz": 6.52, "highest_NQR_line_MHz": 1.39}, "O1": {"Vzz_1e21_V_per_m2": 4.22, "asymmetry": 0.36, "isotope": "17O", "quadrupole_coupling_size_MHz": 2.61, "highest_NQR_line_MHz": 0.766}, "O2": {"Vzz_1e21_V_per_m2": -2.66, "asymmetry": 0.89, "isotope": "17O", "quadrupole_coupling_size_MHz": 1.65, "highest_NQR_line_MHz": 0.444}, "O3": {"Vzz_1e21_V_per_m2": 2.58, "asymmetry": 0.06, "isotope": "17O", "quadrupole_coupling_size_MHz": 1.6, "highest_NQR_line_MHz": 0.479}, "O4": {"Vzz_1e21_V_per_m2": 4.15, "asymmetry": 0.78, "isotope": "17O", "quadrupole_coupling_size_MHz": 2.57, "highest_NQR_line_MHz": 0.705}, "O5": {"Vzz_1e21_V_per_m2": 3.8, "asymmetry": 0.69, "isotope": "17O", "quadrupole_coupling_size_MHz": 2.35, "highest_NQR_line_MHz": 0.655}, "O6": {"Vzz_1e21_V_per_m2": 3.72, "asymmetry": 0.69, "isotope": "17O", "quadrupole_coupling_size_MHz": 2.3, "highest_NQR_line_MHz": 0.641}, "O7": {"Vzz_1e21_V_per_m2": 4.25, "asymmetry": 0.66, "isotope": "17O", "quadrupole_coupling_size_MHz": 2.63, "highest_NQR_line_MHz": 0.736}, "O8": {"Vzz_1e21_V_per_m2": -2.57, "asymmetry": 0.92, "isotope": "17O", "quadrupole_coupling_size_MHz": 1.59, "highest_NQR_line_MHz": 0.426}, "O9": {"Vzz_1e21_V_per_m2": 2.63, "asymmetry": 0.1, "isotope": "17O", "quadrupole_coupling_size_MHz": 1.63, "highest_NQR_line_MHz": 0.487}, "O10": {"Vzz_1e21_V_per_m2": 4.22, "asymmetry": 0.61, "isotope": "17O", "quadrupole_coupling_size_MHz": 2.61, "highest_NQR_line_MHz": 0.737}, "O11": {"Vzz_1e21_V_per_m2": 3.91, "asymmetry": 0.4, "isotope": "17O", "quadrupole_coupling_size_MHz": 2.42, "highest_NQR_line_MHz": 0.704}, "O12": {"Vzz_1e21_V_per_m2": 3.95, "asymmetry": 0.4, "isotope": "17O", "quadrupole_coupling_size_MHz": 2.45, "highest_NQR_line_MHz": 0.712}, "O13": {"Vzz_1e21_V_per_m2": 4.3, "asymmetry": 0.45, "isotope": "17O", "quadrupole_coupling_size_MHz": 2.66, "highest_NQR_line_MHz": 0.771}, "O14": {"Vzz_1e21_V_per_m2": -2.61, "asymmetry": 0.89, "isotope": "17O", "quadrupole_coupling_size_MHz": 1.62, "highest_NQR_line_MHz": 0.435}, "O15": {"Vzz_1e21_V_per_m2": 2.73, "asymmetry": 0.03, "isotope": "17O", "quadrupole_coupling_size_MHz": 1.69, "highest_NQR_line_MHz": 0.507}, "O16": {"Vzz_1e21_V_per_m2": 4.21, "asymmetry": 0.36, "isotope": "17O", "quadrupole_coupling_size_MHz": 2.61, "highest_NQR_line_MHz": 0.763}, "O17": {"Vzz_1e21_V_per_m2": 3.89, "asymmetry": 0.37, "isotope": "17O", "quadrupole_coupling_size_MHz": 2.41, "highest_NQR_line_MHz": 0.704}, "O18": {"Vzz_1e21_V_per_m2": 3.75, "asymmetry": 0.66, "isotope": "17O", "quadrupole_coupling_size_MHz": 2.32, "highest_NQR_line_MHz": 0.649}}}, "structure": {"cell": {"a": 5.442, "b": 5.438, "c": 12.292, "alpha": 102.56, "beta": 102.3, "gamma": 91.4}, "sites": [["Ca", "1a", 0, 0, 0], ["Ca", "1a", 0.3358, 0.3351, 0.6665], ["Ca", "1a", 0.6669, 0.6658, 0.3325], ["La", "1a", 0.1491, 0.1744, 0.3249], ["La", "1a", 0.4836, 0.5078, 0.991], ["La", "1a", 0.8187, 0.8437, 0.6579], ["Fe", "1a", 0.0733, 0.5882, 0.1599], ["Fe", "1a", 0.7407, 0.257, 0.4956], ["Fe", "1a", 0.9073, 0.4227, 0.8279], ["V", "1a", 0.2393, 0.7542, 0.4941], ["V", "1a", 0.4086, 0.9239, 0.8277], ["V", "1a", 0.572, 0.0874, 0.1616], ["O", "1a", 0.0316, 0.552, 0.9944], ["O", "1a", 0.06, 0.4907, 0.5235], ["O", "1a", 0.1198, 0.709, 0.8038], ["O", "1a", 0.1127, 0.632, 0.3301], ["O", "1a", 0.2028, 0.213, 0.8254], ["O", "1a", 0.282, 0.2916, 0.1594], ["O", "1a", 0.3649, 0.8875, 0.6623], ["O", "1a", 0.3918, 0.8215, 0.189], ["O", "1a", 0.4308, 0.0217, 0.4715], ["O", "1a", 0.4427, 0.9658, 0.9946], ["O", "1a", 0.5334, 0.5527, 0.4925], ["O", "1a", 0.6095, 0.6281, 0.8255], ["O", "1a", 0.6971, 0.2205, 0.326], ["O", "1a", 0.702, 0.1314, 0.8563], ["O", "1a", 0.7651, 0.3508, 0.1361], ["O", "1a", 0.7784, 0.2983, 0.6611], ["O", "1a", 0.8651, 0.8828, 0.1594], ["O", "1a", 0.9478, 0.9589, 0.4911]], "relaxed_in": "r²SCAN+U (U = 2.5 eV on Fe and 1 eV on V)", "starting_structure": "a calculated one from the Materials Project"}, "ground_state": {"method": "r²SCAN+U", "program": "dft", "energy_above_hull_meV_per_atom": 26, "magnetic_order": "antiferromagnetic"}, "notes_on_the_results": {"notes": ["By Löwdin's projections, V1's d orbitals hold 3.17 electrons, and dxy + dx²−y² − (dxz + dyz)/2 − dz² is +0.59, with z along the axis of Vzz; V2's d orbitals hold 3.17 electrons, and dxy + dx²−y² − (dxz + dyz)/2 − dz² is +0.58, with z along the axis of Vzz; V3's d orbitals hold 3.17 electrons, and dxy + dx²−y² − (dxz + dyz)/2 − dz² is +0.60, with z along the axis of Vzz. These counts move charge from anions to cations, so they compare only between sites with like neighbours, and to about 0.03 electron. A positive imbalance makes Vzz more positive, but uneven p orbitals, which aren't counted, often outweigh it.", "Where the asymmetry is near 1, Vzz's sign and axis say little.", "The remaining notes are on the crystal's structure and ground state.", "The lowest calculated mixture of competing phases rests on the fitted energy of Fe, with which that metal's compounds are usually off by 0.1 eV for each of its atoms, and seldom by over 0.3. Alloys and other metal-rich compounds of Fe are left out in r²SCAN+U, and one of them might lower the mixture.", "The electrons with a U may settle in several states, and this is the lowest that a search found in this cell."]}, "run_times": {"this_property": ["r²SCAN+U single point with electric field gradients (60 atoms, 60 k-points, spin-polarised): 9.7 min on 16 vCPUs (AMD EPYC).", "r²SCAN+U single point (60 atoms, 60 k-points, spin-polarised): 11 min on 16 vCPUs (AMD EPYC).", "Together these used 5.5 vCPU-hours."]}}